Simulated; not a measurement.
{"formula": "RbNa2AuO2", "space_group": "Pnnm", "property": "orbital make-up of the electronic states", "method": {"name": "r²SCAN, with Löwdin's projections of the states", "program": "our DFT code", "known_error": "In our tests on 61 crystals, our DFT code and VASP agreed within 0.05 eV on a centre and 1 point on a share nine times in ten, but another choice of orbitals often changes a share by 10 to 60% of itself, and typically moves a centre by 0.1 eV, or by 0.3 for an early metal's d and 0.7 for a metal's p."}, "notes": ["Our DFT code projects the states on free atoms' orbitals, made orthogonal by Löwdin's method, and our own script averages over energy, so counts and shares are approximate.", "A shell's centre is the mean energy of the middle 80% of its filled states, over all its element's atoms, and its marks are the means around their 10% and 90% points. Its count includes its share of the bonds, so a formally empty shell has one too.", "What a shell has below the lowest energy that is counted, as in the 2s bands of N, O and F, is left out, so its count can be short.", "Energies are from the valence-band top, and states are counted down to −12 eV, or −17 for Rb 4p. A shell may have gaps between its marks, so its centre is a mean and needn't be a level. Weight in a distant band can pull a mark far out, and the centre too.", "The shares of the highest filled and the lowest empty state are means over any states that are degenerate with them. Those within 0.3 eV can differ, since a flatter band nearby can outweigh that state.", "These states are calculated without spin–orbit coupling, which would split Au 5d and Rb 4p.", "The remaining notes are on the crystal's structure and ground state.", "In our tests on compounds of Rh, Ir, Pd, Pt or Au with oxygen or a halogen, the gap in r²SCAN was typically 30 to 50% narrower than HSE06's, which may itself be too wide.", "With spin–orbit coupling a gap in r²SCAN is usually too narrow, so it needn't be nearer the real one than the gap without."], "caution": "Some of these results are doubtful; see the notes after them.", "values": {"filled_shells": {"Rb 4p": {"electrons_per_atom": 6.0, "centre_eV": -10.73, "lower_mark_eV": -10.9, "upper_mark_eV": -10.6}, "Au 5d": {"electrons_per_atom": 9.4, "centre_eV": -3.23, "lower_mark_eV": -4.4, "upper_mark_eV": -1.0}, "O 2p": {"electrons_per_atom": 5.2, "centre_eV": -1.72, "lower_mark_eV": -4.4, "upper_mark_eV": -0.1}}, "shares_within_0.3_eV_of_the_valence_band_top_percent": {"O 2p": 70, "Au 5d": 26, "the rest": 4}, "shares_within_0.3_eV_of_the_conduction_band_bottom_percent": {"O 2p": 14, "Au 5d": 9, "the rest": 77}, "shares_of_the_highest_filled_state_percent": {"O 2p": 73, "Au 5d": 24, "the rest": 3}, "shares_of_the_lowest_empty_state_percent": {"O 2p": 13, "Au 5d": 1, "the rest": 86}}, "structure": {"cell": {"a": 5.631, "b": 9.89, "c": 4.046}, "sites": [["Rb", "2a", 0, 0, 0], ["Na", "4g", 0.4334, 0.2267, 0], ["Au", "2c", 0, 0.5, 0], ["O", "4g", 0.2249, 0.658, 0]], "relaxed_in": "r²SCAN", "starting_structure": "a measured one from the Crystallography Open Database"}, "ground_state": {"method": "r²SCAN", "program": "our DFT code", "energy_above_hull_meV_per_atom": 0, "magnetic_order": "none"}, "notes_on_the_results": {"notes": ["The highest energy at which Rb 4p holds most of the states is −10.47 eV, and the next band begins 5.45 eV above that.", "The rest of the states lies in shells that aren't named, such as most elements' outer s, or in no orbital, as between the atoms. At the conduction-band bottom it is so large that the named shells are a poor description. Most metals' empty p shells aren't projected on, so their neighbours' counts and shares take in part of that weight."]}, "run_times": {"this_property": ["Our DFT code, r²SCAN single point with density of states (12 atoms, 90 k-points, 840-point k-mesh for the density of states): 19 s on 16 vCPUs (AMD EPYC)."]}}